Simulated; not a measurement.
{"property": "core-level binding energies and their shifts (XPS)", "surface": "bare Ir(111)", "species": "What this step leaves on the surface.", "step": "Dissociative adsorption, on bare Ir(111): Hf(NMe₂)₄ dissociates at its bond to NMe₂", "equation": "Hf(NMe₂)₄ → Hf(NMe₂)₃* + NMe₂*", "notation": "A star marks what is bound to the surface. NMe₂ is dimethylamido.", "molecules": ["Hf(NMe₂)₄, tetrakis(dimethylamido)hafnium (TDMAH)"], "structure_from": "r²SCAN+rVV10 in our DFT code relaxed it, after a search with a learned potential. In that functional the step's energy is -3.97 eV, where a negative one is downhill. That doesn't show that the step occurs, and the product may have lower forms.", "series": ["Core levels after a step on several surfaces: Hf(NMe₂)₄ dissociates at its bond to NMe₂, changing the surface", "Core levels after a step on bare Ir(111): M(NMe₂)₄ dissociates at its bond to NMe₂, changing the central atom M", "Core levels after a step on bare Ir(111): HfL₄ dissociates at its bond to L, changing the ligand L"], "slab": "The slab was cut from the bulk crystal, with 4 atomic layers. The lowest 2 are held at the bulk's places. Here its cell has 64 Ir, Hf, 8 C, 4 N and 24 H in all, on 1.02 nm², which makes 0.98 of the added species per nm².", "definition": "A binding energy is the energy that takes one electron out of that atom's core shell, with the other electrons relaxed and the nuclei held, as in the main line of an X-ray photoelectron spectrum (XPS). It counts from the Fermi level. For a shift from a gas, the clean face's work function is added. A shift is this line less the other, so that a positive one is a higher binding energy. Its initial-state part is the change in the depth of the shell's Kohn–Sham level without a hole, and its final-state part is the rest, which is negative where the hole is better screened. Satellites, multiplets and vibrations are left out.", "method": "Plane-wave PAW DFT in VASP 6.6.1, in r²SCAN, RPBE and PBEsol, all on that one structure, with a cutoff of 450 eV, real-space projectors, Gaussian smearing of 0.15 eV, a shifted 3×3 mesh, and the Coulomb kernel cut off across the vacuum. The PAW files are Ir, Hf_sv_GW, C, N_GW and H. Each energy is the difference of two self-consistent total energies, with and without the hole (ΔSCF). The hole is spherical and has no spin, and the rest of the core is frozen. The runs have no spin. The electron goes to the Fermi level. Our own classical correction, for a charge and its mirror image with the calculated dipole, takes out the repulsion of the hole's periodic images. Charges are Bader's, from critic2, and count the hole's own. They're only a rough guide to a shift, since a hole makes its atom's basin swell, and the border between two atoms of one element moves easily. So a species' gain of Bader electrons overstates what the hole draws from the slab, most of all where its atom is bonded to the surface. A bond here is a distance within about 0.4 Å of the sum of two covalent radii.", "scale": "The calculation gives only differences, so each functional is made to match one measured line of each element, which no shift depends on: Hf 4f7/2 at 14.2 eV from the Fermi level in hafnium (as given by the X-Ray Data Booklet); N 1s at 405.52 eV in NH3 gas (as given by Jana and Herbert, 2023); C 1s at 290.84 eV in CH4 gas (as given by Wang and Chong, 2025); Ir 4f7/2 at 60.8 eV from the Fermi level in iridium (as given by the X-Ray Data Booklet).", "known_errors": "Our lab check was on faces of metals, clean and with atoms or small molecules. r²SCAN missed 19 measured shifts of the substrate's own top atoms by 0.07 eV on average, or 20% of their mean size (RPBE by 0.06 eV and PBEsol by 0.06 eV), and by 0.1 at most, and had the right sign in 15 of the 15 of 0.2 eV or more. It missed 34 binding energies by 0.20 eV on average, or 0.05% (RPBE by 0.26 eV and PBEsol by 0.27 eV), and by 0.7 at most. In a change of those from one species or surface to another it missed by 0.29 eV, or 23% of the changes' mean size. That met our own marks. It had no case like this one, with such a species on this sort of substrate, so these values' errors may be larger. A transition metal's own line in a compound is less sure: r²SCAN missed 6 measured shifts of Ti, Cr, Fe and Co between gases by 0.45 eV on average, or 18% (HSE06 by 0.30 eV). The scale of Hf is set in a metallic crystal, and carries over to other materials less well. On such scales r²SCAN's binding energies of gases were off from measurements by -0.1 to +0.1 eV for Sn, -1.2 to -0.3 eV for Ti, -1.1 to -0.3 eV for Cr, +0.3 to +0.4 eV for Fe and +0.2 to +0.9 eV for Co (at most 0.3%), and no other element was tested. A distance between such a line and another element's has that error too, and shifts between like compounds should be surer. On the molecules by which we chose the PAW files, r²SCAN's shifts differed on average from those of all-electron PySCF, whose whole core relaxes, by 0.04 eV for Hf (2%; 3 molecules; 0.25 eV in the final-state part alone), 0.04 eV for N (1%; 8 molecules; 0.02 eV in the final-state part alone) and 0.05 eV for C (1%; 10 molecules; 0.03 eV in the final-state part alone). No all-electron calculation has tested the frozen core of Ir. In tests on Al, Cu or Ru, a line moved by 0.02 eV on average and 0.07 at most with the holes twice as far apart, at the same coverage (6 holes, in PBEsol); by 0.01 eV on average and 0.02 at most with a finer k-mesh (6 holes, in PBEsol); by 0.04 eV on average and 0.14 at most with a cutoff of 600 eV and exact projectors (6 holes, in r²SCAN). At the top of a tall species the holes' distance moved one by 0.11 eV. No thicker slab of a metal was tested. No shift of a surface species from a free molecule was checked against measurements, and such a one also has the error of the face's vacuum level. The lines are for this coverage, and include the field of the species in the other cells. In three PBEsol tests outside metals, a quarter of the coverage moved a line by 0.14 to 0.37 eV, or 14 to 27% of the species' change to the vacuum level. A line also depends on its structure: bonds 0.02 Å shorter moved one molecule's Hf 4f by 0.22 eV.", "substrate": {"about": "Its own lines are of a hole in a supercell of 64 atoms of the bulk crystal, at the slab's calculated lattice. The scales' crystals have lattices of their own, so even a pure metal's line can differ a little from the one that sets its scale.", "binding_energy_eV": {"Ir 4f7/2": {"r²SCAN": 60.81, "RPBE": 60.81, "PBEsol": 60.81}}, "clean_face's_work_function_eV": {"r²SCAN": 5.56, "RPBE": 5.35, "PBEsol": 5.64}, "work_function_with_the_species_in_r²SCAN_eV": 3.29}, "lines": [{"line": "Hf 4f7/2", "atom": "Hf1", "which_is": "Hf in C6H18HfN3, bonded to 3 N, and to 3 Ir of the surface", "atoms_like_it_with_itself": 1, "bond_lengths_ang": {"N": [2.05, 2.13, 2.13], "surface Ir": [2.58, 2.83, 2.84]}, "height_over_the_clean_face's_outermost_heavy_atom_ang": 2.3, "binding_energy_eV": {"r²SCAN": 15.03, "RPBE": 14.93, "PBEsol": 14.83}, "shifts": [{"from": "free Hf(NMe2)4's Hf bonded to 4 N", "eV": {"r²SCAN": 0.4, "RPBE": 0.28, "PBEsol": 0.55}, "initial-state_part_in_r²SCAN_eV": 2.71, "final-state_part_in_r²SCAN_eV": -2.31}], "in_r²SCAN": {"bader_charge_without_and_with_the_hole_e": [2.13, 1.94], "species'_gain_of_bader_electrons_with_the_hole": 1.02, "correction_for_the_hole's_images_already_included_eV": -0.01}}, {"line": "N 1s", "atom": "N2", "which_is": "N in C2H6N, bonded to 2 C, and to 2 Ir of the surface", "atoms_like_it_with_itself": 1, "bond_lengths_ang": {"C": [1.47, 1.47], "surface Ir": [2.1, 2.22]}, "height_over_the_clean_face's_outermost_heavy_atom_ang": 1.8, "binding_energy_eV": {"r²SCAN": 398.66, "RPBE": 398.73, "PBEsol": 398.92}, "shifts": [{"from": "free Hf(NMe2)4's N bonded to 2 C and Hf", "eV": {"r²SCAN": 1.27, "RPBE": 1.18, "PBEsol": 1.43}, "initial-state_part_in_r²SCAN_eV": 4.18, "final-state_part_in_r²SCAN_eV": -2.91}], "in_r²SCAN": {"bader_charge_without_and_with_the_hole_e": [-1.02, -1.09], "species'_gain_of_bader_electrons_with_the_hole": 0.77, "correction_for_the_hole's_images_already_included_eV": -0.01}}, {"line": "C 1s", "atom": "C3", "which_is": "C in C2H6N, bonded to 3 H and N", "atoms_like_it_with_itself": 2, "bond_lengths_ang": {"H": [1.1, 1.1, 1.1], "N": [1.47]}, "height_over_the_clean_face's_outermost_heavy_atom_ang": 2.7, "binding_energy_eV": {"r²SCAN": 285.09, "RPBE": 285.08, "PBEsol": 285.06}, "shifts": [{"from": "free Hf(NMe2)4's C bonded to 3 H and N (the mean of 8 such atoms, at 290.92 eV in r²SCAN, which lie from 290.85 to 290.98)", "eV": {"r²SCAN": -0.27, "RPBE": -0.41, "PBEsol": -0.19}, "initial-state_part_in_r²SCAN_eV": 2.21, "final-state_part_in_r²SCAN_eV": -2.48}], "in_r²SCAN": {"bader_charge_without_and_with_the_hole_e": [0.34, -0.77], "species'_gain_of_bader_electrons_with_the_hole": 0.63, "range_of_the_like_atoms'_initial-state_shifts_from_this_one_eV": [0.0, 0.1], "correction_for_the_hole's_images_already_included_eV": -0.02}}, {"line": "N 1s", "atom": "N4", "which_is": "N in C6H18HfN3, bonded to 2 C and Hf, and to Ir of the surface", "atoms_like_it_with_itself": 2, "bond_lengths_ang": {"C": [1.47, 1.47], "Hf": [2.13], "surface Ir": [2.22]}, "height_over_the_clean_face's_outermost_heavy_atom_ang": 2.4, "binding_energy_eV": {"r²SCAN": 398.59, "RPBE": 398.63, "PBEsol": 398.77}, "shifts": [{"from": "free Hf(NMe2)4's N bonded to 2 C and Hf", "eV": {"r²SCAN": 1.19, "RPBE": 1.08, "PBEsol": 1.28}, "initial-state_part_in_r²SCAN_eV": 3.61, "final-state_part_in_r²SCAN_eV": -2.42}], "in_r²SCAN": {"bader_charge_without_and_with_the_hole_e": [-1.18, -1.17], "species'_gain_of_bader_electrons_with_the_hole": 0.7, "correction_for_the_hole's_images_already_included_eV": -0.01}}, {"line": "N 1s", "atom": "N5", "which_is": "N in C6H18HfN3, bonded to 2 C and Hf", "atoms_like_it_with_itself": 1, "bond_lengths_ang": {"C": [1.45, 1.45], "Hf": [2.05]}, "height_over_the_clean_face's_outermost_heavy_atom_ang": 3.9, "doubt": "With a hole in every cell the work function is under 2 eV, so the species probably draws too many electrons. In one such test, putting the holes twice as far apart cut those by 30%, and the line by 0.11 eV.", "binding_energy_eV": {"r²SCAN": 397.99, "RPBE": 398.01, "PBEsol": 398.13}, "shifts": [{"from": "free Hf(NMe2)4's N bonded to 2 C and Hf", "eV": {"r²SCAN": 0.59, "RPBE": 0.46, "PBEsol": 0.64}, "initial-state_part_in_r²SCAN_eV": 2.17, "final-state_part_in_r²SCAN_eV": -1.58}], "in_r²SCAN": {"bader_charge_without_and_with_the_hole_e": [-1.31, -1.19], "species'_gain_of_bader_electrons_with_the_hole": 0.69, "correction_for_the_hole's_images_already_included_eV": -0.12}}, {"line": "C 1s", "atom": "C6", "which_is": "C in C6H18HfN3, bonded to 3 H and N", "atoms_like_it_with_itself": 1, "bond_lengths_ang": {"H": [1.09, 1.1, 1.1], "N": [1.45]}, "height_over_the_clean_face's_outermost_heavy_atom_ang": 4.0, "doubt": "With a hole in every cell the work function is under 2 eV, so the species probably draws too many electrons. In one such test, putting the holes twice as far apart cut those by 30%, and the line by 0.11 eV.", "binding_energy_eV": {"r²SCAN": 285.64, "RPBE": 285.64, "PBEsol": 285.57}, "shifts": [{"from": "free Hf(NMe2)4's C bonded to 3 H and N (the mean of 8 such atoms, at 290.92 eV in r²SCAN, which lie from 290.85 to 290.98)", "eV": {"r²SCAN": 0.28, "RPBE": 0.15, "PBEsol": 0.32}, "initial-state_part_in_r²SCAN_eV": 1.89, "final-state_part_in_r²SCAN_eV": -1.61}], "in_r²SCAN": {"bader_charge_without_and_with_the_hole_e": [0.39, -0.75], "species'_gain_of_bader_electrons_with_the_hole": 0.61, "correction_for_the_hole's_images_already_included_eV": -0.12}}, {"line": "C 1s", "atom": "C7", "which_is": "C in C6H18HfN3, bonded to 3 H and N", "atoms_like_it_with_itself": 5, "bond_lengths_ang": {"H": [1.1, 1.1, 1.1], "N": [1.47]}, "height_over_the_clean_face's_outermost_heavy_atom_ang": 2.9, "binding_energy_eV": {"r²SCAN": 285.3, "RPBE": 285.28, "PBEsol": 285.22}, "shifts": [{"from": "free Hf(NMe2)4's C bonded to 3 H and N (the mean of 8 such atoms, at 290.92 eV in r²SCAN, which lie from 290.85 to 290.98)", "eV": {"r²SCAN": -0.06, "RPBE": -0.21, "PBEsol": -0.02}, "initial-state_part_in_r²SCAN_eV": 2.27, "final-state_part_in_r²SCAN_eV": -2.33}], "in_r²SCAN": {"bader_charge_without_and_with_the_hole_e": [0.27, -0.81], "species'_gain_of_bader_electrons_with_the_hole": 0.59, "range_of_the_like_atoms'_initial-state_shifts_from_this_one_eV": [-0.04, 0.11], "correction_for_the_hole's_images_already_included_eV": -0.02}}, {"line": "Ir 4f7/2", "atom": "Ir8", "which_is": "surface Ir bonded to 9 Ir, and to N and Hf of the species", "atoms_like_it_with_itself": 2, "bond_lengths_ang": {"Ir": "2.67 to 2.87", "species N": [2.24], "species Hf": [2.84]}, "height_over_the_clean_face's_outermost_heavy_atom_ang": 0.2, "binding_energy_eV": {"r²SCAN": 60.64, "RPBE": 60.62, "PBEsol": 60.63}, "shifts": [{"from": "the substrate's own line", "eV": {"r²SCAN": -0.17, "RPBE": -0.19, "PBEsol": -0.18}, "initial-state_part_in_r²SCAN_eV": -0.27, "final-state_part_in_r²SCAN_eV": 0.1}], "in_r²SCAN": {"bader_charge_without_and_with_the_hole_e": [-0.02, -0.16], "correction_for_the_hole's_images_already_included_eV": 0.0}}, {"line": "Ir 4f7/2", "atom": "Ir9", "which_is": "surface Ir bonded to 9 Ir, and to N of the species", "atoms_like_it_with_itself": 2, "bond_lengths_ang": {"Ir": "2.63 to 2.80", "species N": [2.22]}, "height_over_the_clean_face's_outermost_heavy_atom_ang": 0.1, "binding_energy_eV": {"r²SCAN": 60.53, "RPBE": 60.53, "PBEsol": 60.55}, "shifts": [{"from": "the substrate's own line", "eV": {"r²SCAN": -0.28, "RPBE": -0.28, "PBEsol": -0.26}, "initial-state_part_in_r²SCAN_eV": -0.34, "final-state_part_in_r²SCAN_eV": 0.06}], "in_r²SCAN": {"bader_charge_without_and_with_the_hole_e": [0.07, -0.08], "range_of_the_like_atoms'_initial-state_shifts_from_this_one_eV": [0.0, 0.13], "correction_for_the_hole's_images_already_included_eV": 0.0}}, {"line": "Ir 4f7/2", "atom": "Ir10", "which_is": "surface Ir bonded to 9 Ir, and to Hf of the species", "atoms_like_it_with_itself": 1, "bond_lengths_ang": {"Ir": "2.67 to 2.84", "species Hf": [2.58]}, "height_over_the_clean_face's_outermost_heavy_atom_ang": 0.1, "binding_energy_eV": {"r²SCAN": 60.37, "RPBE": 60.37, "PBEsol": 60.38}, "shifts": [{"from": "the substrate's own line", "eV": {"r²SCAN": -0.44, "RPBE": -0.44, "PBEsol": -0.43}, "initial-state_part_in_r²SCAN_eV": -0.58, "final-state_part_in_r²SCAN_eV": 0.14}], "in_r²SCAN": {"bader_charge_without_and_with_the_hole_e": [-0.42, -0.54], "correction_for_the_hole's_images_already_included_eV": 0.0}}], "agreement_of_the_functionals": {"shifts_whose_sign_they_agree_on": 9, "shifts_whose_sign_they_disagree_on": 0, "other_shifts_within_0.1_eV_of_zero_in_one_or_more": 1, "their_mean_span": "0.15 eV, or 31% of the shifts' mean size"}, "clean_face's_top_atoms'_binding_energies_in_r²SCAN_eV": ["Ir bonded to 9 Ir, 0.0 Å deep: 60.34", "Ir bonded to 12 Ir, 2.2 Å deep: 60.96"], "structure": {"about": "In Å, with z along the outward normal. The atoms with lines are numbered, and the rest of the species and the slab's nearest atoms follow.", "cell_ang": [[10.844, 0.0, 0.0], [-5.422, 9.391, 0.0], [0.0, 0.0, 23.0]], "atoms": ["Hf1 0.00 0.00 0.00", "N2 3.90 1.76 -0.49", "C3 3.99 0.60 0.40", "N4 -1.90 -0.95 0.07", "N5 1.02 -0.76 1.60", "C6 1.89 -1.92 1.65", "C7 -1.77 -2.33 0.58", "Ir8 -0.34 1.83 -2.14", "Ir9 2.46 1.77 -2.18", "Ir10 1.07 -0.63 -2.26", "C 4.06 2.94 0.37", "H 4.96 0.59 0.91", "H 3.18 0.63 1.14", "H 3.89 -0.35 -0.16", "H 5.10 3.03 0.69", "H 3.42 2.86 1.26", "H 3.79 3.87 -0.16", "C -1.60 2.77 0.61", "N -0.42 2.08 0.09", "C 0.76 2.73 0.67", "H -1.56 3.84 0.37", "H -2.51 2.38 0.16", "H -1.64 2.65 1.70", "H 1.66 2.16 0.44", "H 0.64 2.82 1.76", "H 0.91 3.74 0.25", "C -3.11 -0.39 0.68", "H -0.84 -2.79 0.22", "H -2.60 -2.95 0.22", "H -1.76 -2.31 1.67", "H -3.01 -0.37 1.77", "H -3.31 0.61 0.31", "H -3.98 -1.02 0.42", "C 0.87 -0.15 2.90", "H 2.01 -2.35 0.65", "H 2.89 -1.67 2.03", "H 1.47 -2.70 2.31", "H 0.18 0.70 2.86", "H 0.47 -0.86 3.65", "H 1.83 0.23 3.30", "Ir 5.09 1.76 -2.22", "Ir -1.75 -0.66 -2.12", "Ir 3.74 -0.67 -2.35", "Ir 3.74 4.16 -2.36", "Ir 1.03 4.12 -2.33", "Ir 2.35 6.43 -2.34", "Ir -0.29 -2.97 -2.33", "Ir -3.07 1.75 -2.32", "Ir -1.69 4.13 -2.34", "Ir 2.38 -2.96 -2.32", "Ir -0.33 0.18 -4.41", "Ir 2.38 0.19 -4.49", "Ir 1.02 -2.16 -4.51", "Ir 1.04 2.49 -4.41", "Ir 3.74 2.52 -4.50", "Ir -1.67 2.51 -4.47", "Ir -4.41 -0.62 -2.33", "Ir 1.04 -5.29 -2.33"]}, "run_times": ["the ground state of a slab in VASP, in PBEsol and then RPBE and then r²SCAN (101 atoms): 2,709 s on 16 vCPUs (AMD EPYC).", "a core hole of a slab in VASP, in PBEsol and then RPBE and then r²SCAN, 10 runs (101 atoms): 2,329 to 4,236 s each on 16 vCPUs (AMD EPYC, Intel Xeon)."]}